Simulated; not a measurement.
{"property": "adsorption energy", "adsorbate": "Cu(acac)2", "adsorbate_name": "bis(acetylacetonato)copper", "adsorbate_formula": "C10H14CuO4", "surface": "α-cristobalite SiO₂(101) with 4.9 single silanols per nm²", "series": ["Adsorption of compounds of Cu on α-cristobalite SiO₂(101) with 4.9 single silanols per nm², changing the ligands", "Adsorption of the compounds M(acac)2 on α-cristobalite SiO₂(101) with 4.9 single silanols per nm², changing the central atom M", "Adsorption of Cu(acac)2 on the metals, nitrides and oxides that meet in selective deposition, changing the surface"], "definition": "The energy of the slab with one adsorbate, less those of the relaxed clean slab and the free adsorbate, so that a negative one means binding. It has no zero-point, thermal or spin–orbit term.", "method": "Plane-wave PAW DFT, with a dipole correction and Gaussian smearing of 0.01 eV, extrapolated to none. r²SCAN+rVV10 relaxed the slabs at a cutoff of 570 eV with the Γ point. rev-vdW-DF2, RPBE-D3, HSE06-D3 and ωB97M-V are self-consistent single points on those structures, at 510 eV (570 for ωB97M-V). D3 is the dftd3 library's, with zero damping for RPBE and Becke–Johnson damping for HSE06. The free adsorbate is in a box, at Γ, relaxed from a conformer that the learned potential OrbMol chose. The DFT code's cutoffs are the middle of a smooth edge, and its single points have its search for lower electronic states. Its runs with the adsorbate are spin-polarised, with the total moment held.", "slab": "The slab was cut from the bulk crystal, with two sheets of tetrahedra. Its lowest layers are held at the bulk's places, and their cut bonds are capped with H. Its top was annealed with the learned potential PET-MAD-S 1.6, and r²SCAN+rVV10 then chose among several forms. Its cell has 64 O, 32 Si and 16 H, and one adsorbate on one side, which is 0.61 per nm².", "search": "The learned potential PET-MAD with D3 and another learned potential proposed poses from 240 starts and 62 further moves. DFT took a few steps in 10 trials, and went on to relax 4. The search was for the whole molecule, and didn't look for its reactions, whose products may lie much lower. Starts were put in contact, so a barrier may lie between the gas and a structure here.", "known_errors": "Against 14 measured energies of small molecules on hydroxylated silica, r²SCAN+rVV10 failed our check. It missed them by 0.51 eV on average (95% of their mean), mostly binding too strongly, and changes between like cases by 0.30 eV (326%). The other methods' errors in the energies were 83% in rev-vdW-DF2, 78% in RPBE-D3, 101% in HSE06-D3 and 93% in ωB97M-V. All but one of those cases set a powder against the best site of a small patch of glass, which has deep hollows and strained Si. They leave out additions across a Si–O bond, by a rule made after the first results. On quartz, the one crystal, r²SCAN+rVV10's error was 5%. None of those adsorbates had Cu. In 76 adsorptions of molecules on silicon and, less often, its oxide and nitride, mostly weak ones, the mean differences from our values corrected to CCSD(T) were 8% (0.05 eV) for r²SCAN+rVV10, 10% for rev-vdW-DF2, 12% for ωB97M-V, 15% for RPBE-D3 and 17% for HSE06-D3. In 70 random cases, two searches that were at least as thorough as this one differed by over 0.05 eV in five (by up to 1.2 eV, or about 50%), and in a sixth only one of them found a minimum with the molecule whole. So a lower structure is missed in a few per cent or more. In 25 cases, 1.3 to 2 times the area moved the energy by 0.02 eV on average (1%), and 0.19 at most. In 27 cases on nine crystalline faces, a slab half as thick again moved it by 0.01 eV on average (1%) and 0.08 at most, but on rutile TiO₂(110) the thickness moved it by up to 0.3 eV (12%).", "adsorption_energy_eV": {"r²SCAN+rVV10": -1.62, "rev-vdW-DF2": -1.45, "RPBE-D3": -1.46, "HSE06-D3": -1.73, "ωB97M-V": -1.63}, "agreement": "The 5 functionals agree on the sign. They span 0.28 eV, or 17% of r²SCAN+rVV10's value.", "log10_of_the_desorption_rate_per_s": {"about": "Only an estimate, which takes the binding energy for the barrier. Its prefactor of 1e16 per second is assumed, and could be off by two or three powers of ten. Each 0.1 eV of error in the energy is about another, and r²SCAN+rVV10 mostly binds too strongly, so the true rate is probably higher, and may lie outside the range. A reaction may come first.", "150 °C": {"r²SCAN+rVV10": -3, "range_over_the_functionals": [-5, -1]}, "300 °C": {"r²SCAN+rVV10": 2, "range_over_the_functionals": [1, 3]}}, "in_r²SCAN+rVV10": {"geometry": {"about": "A bond here is a distance within 0.4 Å of the sum of two covalent radii, or 0.3 Å with H.", "binding": "No atom of it is within bonding distance of the surface. It accepts 2 hydrogen bonds.", "hydrogen_bonds_ang": [{"surface O–H···O": 1.72}, {"surface O–H···O": 1.76}], "height_of_its_lowest_O_over_the_outermost_O_ang": 1.36, "its_most_changed_bonds_free_and_adsorbed_ang": {"C–O": [[1.271, 1.286], [1.271, 1.283], [1.271, 1.273], [1.27, 1.27]], "Cu–O": [[1.906, 1.894], [1.907, 1.916], [1.906, 1.913], [1.906, 1.905]]}, "largest_move_in_the_slab_but_for_H_ang": {"O": 0.38}, "shortest_distance_to_its_periodic_images_ang": 3.98}, "parts_of_the_energy_eV": {"straining_the_slab": 0.4, "straining_the_adsorbate": 0.08, "between_its_periodic_images_without_the_slab": -0.01, "joining_the_two_in_those_shapes": -2.09}, "rVV10's_term_within_the_whole_eV": -0.65, "bader_charges_e": {"net_on_the_adsorbate's_atoms": 0.1, "at_its_closest_bonds_before_and_after": {"surface H (which had bonds to 1 O)": [0.62, 0.65], "adsorbate O (which had bonds to 1 C and 1 Cu)": [-1.18, -1.21]}}, "dipole_of_the_free_adsorbate_debye": 0.01, "shift_of_the_vacuum_level_on_adsorption_eV": -0.74, "moments_muB": {"free_adsorbate": 1.0, "clean_slab": 0.0, "slab_with_the_adsorbate": 1.0, "of_which_on_the_adsorbate_by_hirshfeld": 0.99}, "other_relaxed_structures": [{"binding": "No atom of it is within bonding distance of the surface. It accepts 2 hydrogen bonds.", "energy_from_the_same_zero_eV": -1.57}, {"binding": "Its Cu is bonded to 1 O of the surface. It accepts 1 hydrogen bond.", "closest_bonds": ["adsorbate Cu (which had bonds to 4 O) to surface O (which had bonds to 1 H and 1 Si), 2.38 Å"], "energy_from_the_same_zero_eV": -1.09}], "structure": {"about": "In Å, from the slab's nearest atom, with z along the outward normal.", "cell_ang": [[12.857, 0.0, 0.0], [-2.052, 12.692, 0.0], [0.0, 0.0, 32.0]], "adsorbate": ["Cu -2.65 -0.49 1.22", "C 1.06 -2.49 1.14", "C -0.42 -2.30 1.23", "O -0.84 -1.10 1.03", "C -1.25 -3.37 1.54", "C -2.64 -3.33 1.56", "C -3.42 -4.58 1.80", "O -3.34 -2.27 1.35", "H 1.34 -3.54 1.16", "H 1.44 -2.05 0.22", "H 1.54 -1.97 1.97", "H -0.78 -4.34 1.69", "H -2.84 -5.32 2.35", "H -3.68 -5.03 0.84", "H -4.35 -4.35 2.34", "C -1.84 3.47 2.29", "C -2.62 2.26 1.88", "O -1.93 1.25 1.53", "C -4.02 2.32 1.87", "C -4.86 1.25 1.51", "C -6.34 1.45 1.45", "O -4.45 0.08 1.20", "H -1.06 3.17 3.00", "H -1.33 3.88 1.41", "H -2.47 4.24 2.73", "H -4.49 3.23 2.20", "H -6.66 2.34 1.97", "H -6.85 0.57 1.84", "H -6.63 1.54 0.40"], "nearest_atoms_of_the_slab": ["H 0.00 0.00 0.00", "H -4.79 -2.45 0.38", "H -3.77 3.22 0.00", "O 0.11 3.73 -0.34", "H -5.52 -5.13 -0.62", "O -5.23 -6.04 -0.73", "O -7.58 2.29 -1.71", "H 0.12 2.76 -0.34", "O 0.97 -1.70 -2.26", "O -1.51 -5.87 -0.37", "O -9.10 0.73 -0.28", "O 0.40 0.45 -0.78", "O -5.42 -2.63 -0.35", "O 3.98 -2.92 -0.68", "H 2.84 0.48 -0.09", "O -3.53 3.69 -0.81", "H -1.56 -6.83 -0.43", "O -3.85 -0.89 -1.70", "Si -8.88 1.33 -1.77", "Si 0.87 -3.25 -2.69", "O -0.16 -4.04 -1.72", "O -2.74 -4.25 -2.13", "Si 0.17 -0.29 -2.21", "O 2.34 -3.88 -2.50", "Si -6.60 3.11 -2.70", "O -5.13 2.46 -2.60", "Si -1.39 -5.09 -1.79", "H 4.85 -2.64 -0.36"]}}, "orbital_levels_from_the_vacuum_eV": {"about": "A thin slab's edges differ from a thick crystal's, and may be those of either face. An empty level within 1.2 eV of the vacuum is left out.", "r²SCAN+rVV10": {"clean_slab_over_the_whole_zone": {"highest_filled": -8.31, "lowest_empty": -1.59}, "free_adsorbate": {"highest_filled": -4.84, "lowest_empty": -2.96}, "with_the_adsorbate_on_the_mesh": {"highest_filled": -5.39, "lowest_empty": -3.51, "shares_of_those_on_the_adsorbate": [0.99, 0.99]}}, "HSE06": {"clean_slab_over_the_whole_zone": {"highest_filled": -9.17, "lowest_empty": -1.4}, "free_adsorbate": {"highest_filled": -6.05, "lowest_empty": -1.9}, "with_the_adsorbate_on_the_mesh": {"highest_filled": -6.49, "lowest_empty": -2.45, "shares_of_those_on_the_adsorbate": [0.95, 0.99]}}}, "runs_below": "They are those on the slab with its adsorbate, and any that ran out of memory. The references' had like inputs, and are left out with their warnings. The first steps were stopped after six on purpose, which the DFT code can call a failure.", "run_times": ["relaxations with a learned potential, and not DFT (141 atoms): 69 s on one shared H100.", "search for poses with the learned potential PET-MAD-S 1.6.0 and D3 (141 atoms): 2,743 s on 16 vCPUs (AMD EPYC).", "r²SCAN+rVV10 first steps from several poses in the DFT code, 3 runs (141 atoms): 669 to 737 s each on 8 vCPUs (AMD EPYC).", "r²SCAN+rVV10 relaxation (141 atoms): 62 s on 8 vCPUs (AMD EPYC).", "run in the DFT code that needed more memory, 3 runs: 432 to 593 s each on 8 vCPUs (AMD EPYC).", "r²SCAN+rVV10 relaxation, 3 runs (141 atoms): 253 to 364 s each on 16 vCPUs (AMD EPYC).", "r²SCAN+rVV10 single point, 3 runs (141 atoms): 259 to 407 s each on 8 vCPUs (AMD EPYC).", "rev-vdW-DF2 and RPBE single points (141 atoms): 220 s on 8 vCPUs (AMD EPYC).", "HSE06 single point (141 atoms): 31 s on one H200.", "ωB97M-V single point (141 atoms): 59 s on one H200."]}